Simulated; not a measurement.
{"formula": "Li6HfTi2N6", "space_group": "P-3", "property": "effective masses", "method": {"name": "r²SCAN without spin–orbit coupling or phonons, as the bare bands' conductivity masses, averaged over each edge's carriers at 300 K", "program": "The DFT code and BoltzTraP2 26.3.1", "known_error": "In our tests against HSE06 with spin–orbit coupling, r²SCAN's mean masses were 8% off for the electrons of 12 semiconductors and 13% off for the holes of nine, which were mostly too light."}, "notes": ["A carrier's mass is the harmonic mean over directions.", "The distance to the next band is the least at one k-point, among the states within 0.1 eV of the edge.", "The remaining notes are on the crystal's structure and ground state.", "The gap in r²SCAN is typically 20 to 30% too narrow, by our tests."], "values": {"electron_mass_mₑ": 1.0, "electron_masses_by_direction_mₑ": {"in the ab plane": 0.73, "along c": 6.8}, "electron_density_of_states_mass_mₑ": 3.7, "effective_density_of_conduction_states_at_300_K_per_cm3": 1.8e+20, "conduction_bottom_at": "L", "distance_to_the_next_conduction_band_eV": 0.28, "hole_mass_mₑ": 0.72, "hole_masses_by_direction_mₑ": {"in the ab plane": 0.5, "along c": 6.1}, "hole_density_of_states_mass_mₑ": 1.7, "effective_density_of_valence_states_at_300_K_per_cm3": 5.6e+19, "valence_top_at": "Γ", "distance_to_the_next_valence_band_eV": 0.0}, "structure": {"cell": {"a": 5.457, "c": 5.388}, "sites": [["Li", "6g", 0.0284, 0.3516, 0.3761], ["Hf", "1a", 0, 0, 0], ["Ti", "2d", "1/3", "2/3", 0.9557], ["N", "6g", 0.0162, 0.3463, 0.7807]], "relaxed_in": "r²SCAN", "starting_structure": "a calculated one, made by putting other elements into a structure from the Materials Project or the Crystallography Open Database and relaxing it with the learned potential PET-OMat"}, "ground_state": {"method": "r²SCAN", "program": "dft", "energy_above_hull_meV_per_atom": 23, "magnetic_order": "none"}, "notes_on_the_results": {"notes": ["Two bands meet at the valence top, to within 5 meV."]}, "run_times": {"this_property": ["r²SCAN single point with band energies (15 atoms, 81 k-points, bands at 90 k-points): 18 s on 4 vCPUs (Intel Xeon).", "r²SCAN single point with band energies, 4 runs (15 atoms, 81 k-points): from 8 s (bands at 320 k-points) to 16 s (bands at 293 k-points) on 16 vCPUs (Intel Xeon), summing to 46 s.", "BoltzTraP2, band interpolation and Boltzmann transport (15 atoms, 6 bands, 606 irreducible k-points): 11 s on 4 vCPUs (AMD EPYC).", "Together these used 14 vCPU-minutes."]}}